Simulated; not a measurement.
{"formula": "K4UNb3O12", "space_group": "Im-3m", "property": "electric field gradients and quadrupole couplings", "method": {"name": "r²SCAN+U (U = 1 eV on uranium)", "program": "dft", "known_error": "In our tests on 74 crystals, none a known magnet or with a U, 83 quadrupole couplings lay typically 10% from the measured ones, but small ones can be far off, and in four salts with nearly degenerate d orbitals Fe's Mössbauer splittings were mostly 1.6 to 3 times too large."}, "notes": ["The gradients are for atoms at rest. Vzz is the tensor's principal value of largest size. A coupling is the size of eQVzz/h, for the isotope's tabulated quadrupole moment Q (Stone, IAEA, INDC(NDS)-0833, 2021). A site's number counts its element's sites in the structure's order.", "Spin–orbit coupling is left out, which can move the gradients at and beside U. In our tests it moved some heavy elements' by next to nothing, and Bi's in Bi₂Se₃ by over half.", "The gradients are those of the magnetic state, whose order, uneven filling of the orbitals or slight distortion can give a site a gradient or an asymmetry that the structure's symmetry forbids. Where it makes a site's atoms differ, the largest is given. An NQR line leaves out the hyperfine field of that order, which would split it.", "The remaining notes are on the crystal's structure and ground state.", "The ground state's moments on uranium are the spins alone, without the orbital moments that spin–orbit coupling brings. The real moments on uranium, and their order, may be quite different, or they may vanish.", "In our tests on UO₂, CeO₂ and CeF₃, the gap in r²SCAN+U was about 1 to 3 eV too narrow (against the measured gaps in Chen and Kaltsoyannis, J. Phys. Chem. C 126, 11426, 2022; Lukens et al., Chemical Science, 2023; and Itoh et al., Journal of Luminescence, 2009).", "With spin–orbit coupling a gap in r²SCAN+U is usually too narrow, so it needn't be nearer the real one than the gap without.", "r²SCAN+U can choose the wrong magnetic order, or give one to a crystal that really has none."], "caution": "The crystal's structure or ground state is in some doubt; see the notes after the results.", "values": {"sites": {"K": {"Vzz_1e21_V_per_m2": 1.08, "asymmetry": 0.0, "isotope": "39K", "quadrupole_coupling_size_MHz": 1.58, "highest_NQR_line_MHz": 0.791}, "U": {"Vzz_1e21_V_per_m2": null}, "Nb": {"Vzz_1e21_V_per_m2": -7.92, "asymmetry": 0.0, "Vzz_axis": "along ⟨100⟩ (towards a neighbouring O)", "isotope": "93Nb", "quadrupole_coupling_size_MHz": 61.3, "highest_NQR_line_MHz": 10.2}, "O1": {"Vzz_1e21_V_per_m2": 2.72, "asymmetry": 0.0, "isotope": "17O", "quadrupole_coupling_size_MHz": 1.69, "highest_NQR_line_MHz": 0.506}, "O2": {"Vzz_1e21_V_per_m2": 0.78, "asymmetry": 0.0, "isotope": "17O", "quadrupole_coupling_size_MHz": 0.486, "highest_NQR_line_MHz": 0.146}}}, "structure": {"cell": {"a": 8.155}, "sites": [["K", "8c", 0.25, 0.25, 0.25], ["U", "2a", 0, 0, 0], ["Nb", "6b", 0, 0.5, 0.5], ["O", "12d", 0.25, 0, 0.5], ["O", "12e", 0.2604, 0, 0]], "relaxed_in": "r²SCAN+U (U = 1 eV on uranium)", "starting_structure": "a calculated one from the Alexandria database"}, "ground_state": {"method": "r²SCAN+U", "program": "dft", "energy_above_hull_meV_per_atom": 33, "magnetic_order": "antiferromagnetic"}, "notes_on_the_results": {"notes": ["In 10²¹ V/m², Vzz comes out as −0.06 (asymmetry 0.04) at U. That isn't given as a value, since the f shell may be partly filled, and this calculation can't be relied on for which of its orbitals are filled.", "Among the atoms of Nb, Vzz lies along 3 different directions.", "By Löwdin's projections, Nb's d orbitals hold 3.05 electrons, and dxy + dx²−y² − (dxz + dyz)/2 − dz² is −0.02, with z along the axis of Vzz. These counts move charge from anions to cations, so they compare only between sites with like neighbours, and to about 0.03 electron. A positive imbalance makes Vzz more positive, but uneven p orbitals, which aren't counted, often outweigh it.", "The remaining notes are on the crystal's structure and ground state.", "The spins lie 7.1 Å or more apart and hardly couple, so they would be paramagnetic at all but the lowest temperatures.", "The electrons with a U may settle in several states, and this is the lowest that a search found in this cell.", "The ground state's band edges weren't searched for again with spin–orbit coupling, so its gap with that may be too wide."]}, "run_times": {"this_property": ["r²SCAN+U single point with electric field gradients (40 atoms, 108 k-points, spin-polarised): 67 s on 16 vCPUs (Intel Xeon).", "r²SCAN+U single point (40 atoms, 108 k-points, spin-polarised): 45 s on 16 vCPUs (Intel Xeon).", "Together these used 30 vCPU-minutes."]}}